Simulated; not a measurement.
{"series": "Scattering at the faces of NiAl (CsCl type), with a thin quenched layer of Ta", "what_changes": "the face", "about": "These values are gathered from the members' own records, and the series may have further members that aren't given here. A pair of members is compared in the methods that have both. The methods disagree on it if two put it in opposite orders, each by more than any stated margin, and it's otherwise too close to tell if one is within that margin. Signs are counted likewise. A percentage is null where the mean size is within the margin. Agreement between methods doesn't show that they're right.", "quantities": [{"quantity": "drift_lost", "methods_and_checks": ["Plane-wave PAW DFT in the DFT code gave the probabilities with which the face reflects each Bloch state at the Fermi level of a half-infinite crystal into each other one. Boltzmann's equation then gave what that costs a current along the face, with the crystal's own band velocities and one mean free path for all states. Nothing is fitted. Structures were relaxed in r²SCAN (with rVV10 under a sheet), in cells about 1 nm wide, but for steps and ordered layers. A learned potential first relaxed any defects and roughness, and annealed or melted any cover that was laid at random, which may have ordered. All methods share those structures. Faces and their endings were chosen by their geometry, and not by their energies. drift_lost is 0 for a face that keeps every electron's velocity along it, and 1 for a diffuse one, and it passes 1 where electrons are turned back. One minus it is the specularity that gives a thick film the same resistivity under Fuchs' boundary condition on this crystal's own Fermi surface. That isn't the one that the free-electron formula would fit, nor the share that keeps its wavevector. The added resistivity times the thickness is for one such face on a film that is much thicker than the mean free path, and doesn't depend on that path. Both are means over the current's directions in the face, unless one is named. A point defect's cross-section is the rise in drift_lost over the flat bare face's, times the area for each defect. The atoms are frozen. Left out are roughness on scales beyond the cell, any conduction by surface states or by a covering layer itself, collisions while an electron lingers at the face, and a thin film's own quantised bands. This method missed its lab check. The main method differed from 14 measured rises in resistivity of thin single-crystal films, of 6 elemental metals, by a factor of 1.8 on average (all too low), with a guessed roughness or cover and the other face diffuse. In the one magnet it was over fourfold too low. It differed from 12 measured effects of covering or roughening a face by a factor of 2.0 on average, and on differences between one metal's covers did hardly better than predicting none. Nearly all of those measurements are from one laboratory. No compound has a firm check. Earlier calculations of scattering at faces missed too. For adsorbates in eight small cells, a cutoff of 570 eV, a thicker slab and a denser self-consistent mesh each moved drift_lost by at most 1.5%, four times the summed k-points by at most 3% (but one bare face's by 7%), and a deeper and finer relaxation by at most 6%. Cells 1.5 times as wide moved it by at most 3% for four rough faces and by +13% for an oxidised one, and raised four lone adsorbates' cross-sections by 0 to 23%. A smearing of 0.2 eV can itself change a face's reflections. Quantum wave packets, in tight-binding models fitted to DFT, were run on wide unrelaxed films 4 to 10 nm thick, with a lifetime of 15 fs. Their rise over the bulk's resistivity was the following multiple of this model's for the same finite film: 1.07 to 1.4 for rough Cu(111) and Cu(100), 1.4 to 1.6 for rough Rh(111), 1.6 to 2.4 for rough Mo(100), 0.8 to 0.9 for flat Cu(111), 1.2 to 1.3 for flat Rh(111), and 1.6 to 1.9 for flat Mo(100). On flat Cu(100) they gave a rise of 2 to 4%, where this model gives under 0.5%."], "members": [{"member": "NiAl(100), ending in Al", "note": "So thin a metal can crystallise as it cools, and its scattering then hangs on how its count of atoms fits the cell. Here each sample formed planes, of 16+16+2 atoms.", "r²SCAN": 0.759, "PBEsol": 0.754, "LAK": 0.746}, {"member": "NiAl(110)", "note": "So thin a metal can crystallise as it cools, and its scattering then hangs on how its count of atoms fits the cell. Here each sample formed planes, of 12+12 atoms.", "r²SCAN": 0.662, "PBEsol": 0.623, "LAK": 0.665}], "agreement": {"margin": 0.02, "all methods": {"on_each_member's_sign": {"agree": 2, "disagree": 0}, "on_each_pair's_order": {"agree": 1, "disagree": 0}}, "PBEsol against r²SCAN": {"on_each_member's_sign": {"agree": 2, "disagree": 0}, "on_each_pair's_order": {"agree": 1, "disagree": 0}, "mean_difference": -0.022, "mean_absolute_difference_as_percent_of_the_mean_size": 3.1, "mean_absolute_difference_in_changes_between_members_as_percent_of_their_mean_size": 35.1}, "LAK against r²SCAN": {"on_each_member's_sign": {"agree": 2, "disagree": 0}, "on_each_pair's_order": {"agree": 1, "disagree": 0}, "mean_difference": -0.005, "mean_absolute_difference_as_percent_of_the_mean_size": 1.1, "mean_absolute_difference_in_changes_between_members_as_percent_of_their_mean_size": 16.5}}}, {"quantity": "one face's added resistivity times the film's thickness, in µΩ cm nm", "methods_and_checks": ["Plane-wave PAW DFT in the DFT code gave the probabilities with which the face reflects each Bloch state at the Fermi level of a half-infinite crystal into each other one. Boltzmann's equation then gave what that costs a current along the face, with the crystal's own band velocities and one mean free path for all states. Nothing is fitted. Structures were relaxed in r²SCAN (with rVV10 under a sheet), in cells about 1 nm wide, but for steps and ordered layers. A learned potential first relaxed any defects and roughness, and annealed or melted any cover that was laid at random, which may have ordered. All methods share those structures. Faces and their endings were chosen by their geometry, and not by their energies. drift_lost is 0 for a face that keeps every electron's velocity along it, and 1 for a diffuse one, and it passes 1 where electrons are turned back. One minus it is the specularity that gives a thick film the same resistivity under Fuchs' boundary condition on this crystal's own Fermi surface. That isn't the one that the free-electron formula would fit, nor the share that keeps its wavevector. The added resistivity times the thickness is for one such face on a film that is much thicker than the mean free path, and doesn't depend on that path. Both are means over the current's directions in the face, unless one is named. A point defect's cross-section is the rise in drift_lost over the flat bare face's, times the area for each defect. The atoms are frozen. Left out are roughness on scales beyond the cell, any conduction by surface states or by a covering layer itself, collisions while an electron lingers at the face, and a thin film's own quantised bands. This method missed its lab check. The main method differed from 14 measured rises in resistivity of thin single-crystal films, of 6 elemental metals, by a factor of 1.8 on average (all too low), with a guessed roughness or cover and the other face diffuse. In the one magnet it was over fourfold too low. It differed from 12 measured effects of covering or roughening a face by a factor of 2.0 on average, and on differences between one metal's covers did hardly better than predicting none. Nearly all of those measurements are from one laboratory. No compound has a firm check. Earlier calculations of scattering at faces missed too. For adsorbates in eight small cells, a cutoff of 570 eV, a thicker slab and a denser self-consistent mesh each moved drift_lost by at most 1.5%, four times the summed k-points by at most 3% (but one bare face's by 7%), and a deeper and finer relaxation by at most 6%. Cells 1.5 times as wide moved it by at most 3% for four rough faces and by +13% for an oxidised one, and raised four lone adsorbates' cross-sections by 0 to 23%. A smearing of 0.2 eV can itself change a face's reflections. Quantum wave packets, in tight-binding models fitted to DFT, were run on wide unrelaxed films 4 to 10 nm thick, with a lifetime of 15 fs. Their rise over the bulk's resistivity was the following multiple of this model's for the same finite film: 1.07 to 1.4 for rough Cu(111) and Cu(100), 1.4 to 1.6 for rough Rh(111), 1.6 to 2.4 for rough Mo(100), 0.8 to 0.9 for flat Cu(111), 1.2 to 1.3 for flat Rh(111), and 1.6 to 1.9 for flat Mo(100). On flat Cu(100) they gave a rise of 2 to 4%, where this model gives under 0.5%."], "members": [{"member": "NiAl(100), ending in Al", "note": "So thin a metal can crystallise as it cools, and its scattering then hangs on how its count of atoms fits the cell. Here each sample formed planes, of 16+16+2 atoms.", "r²SCAN": 8.63, "PBEsol": 8.64, "LAK": 8.42}, {"member": "NiAl(110)", "note": "So thin a metal can crystallise as it cools, and its scattering then hangs on how its count of atoms fits the cell. Here each sample formed planes, of 12+12 atoms.", "r²SCAN": 9.16, "PBEsol": 8.58, "LAK": 9.25}], "agreement": {"margin": 0.3, "all methods": {"on_each_member's_sign": {"agree": 2, "disagree": 0}, "on_each_pair's_order": {"agree": 0, "disagree": 0, "too_close_to_tell": 1}}, "PBEsol against r²SCAN": {"on_each_member's_sign": {"agree": 2, "disagree": 0}, "on_each_pair's_order": {"agree": 0, "disagree": 0, "too_close_to_tell": 1}, "mean_difference": -0.285, "mean_absolute_difference_as_percent_of_the_mean_size": 3.3, "mean_absolute_difference_in_changes_between_members_as_percent_of_their_mean_size": 111.3}, "LAK against r²SCAN": {"on_each_member's_sign": {"agree": 2, "disagree": 0}, "on_each_pair's_order": {"agree": 1, "disagree": 0}, "mean_difference": -0.06, "mean_absolute_difference_as_percent_of_the_mean_size": 1.7, "mean_absolute_difference_in_changes_between_members_as_percent_of_their_mean_size": 56.6}}}]}